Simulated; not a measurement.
{"formula": "SrSO4", "space_group": "I4_1/a", "property": "refractive index and optical absorption", "method": {"name": "r²SCAN by independent particles, moved to HSE06's gap, without excitons, local fields, phonons or spin–orbit coupling", "program": "dft", "known_error": "In our tests on 54 crystals with direct gaps over 1.2 eV, it missed the refractive index measured below the gap by 3% on average, while Abbe numbers were about a quarter too high, and absorption near the edge was often only half the measured."}, "notes": ["The onsets share the error of HSE06's gap. In our tests on 19 crystals other than halides to which it gave over 6 eV, HSE06 missed the measured gap, mostly an edge of absorption, by 0.65 eV on average, and was usually too narrow.", "Coordinates of k are in the reciprocal axes of the conventional cell.", "The remaining notes are on the crystal's structure and ground state.", "The gap in r²SCAN is typically 20 to 30% too narrow, by our tests."], "structure": {"origin_choice": 2, "cell": {"a": 5.018, "c": 12.175}, "sites": [["Sr", "4a", 0, 0.25, 0.125], ["S", "4b", 0, 0.25, 0.625], ["O", "16f", 0.0851, 0.0211, 0.6933]], "relaxed_in": "r²SCAN", "starting_structure": "a calculated one from the Open Quantum Materials Database"}, "values": {"refractive_index_at_long_wavelengths": 1.66, "electronic_permittivity": 2.74, "refractive_index_at_589_nm": 1.67, "refractive_index_at_589_nm_by_polarisation": {"across c": 1.67, "along c": 1.66}, "birefringence_at_long_wavelengths": 0.01, "birefringence_at_589_nm": 0.01, "abbe_number": 83, "onset_of_direct_absorption_at_1_per_μm_eV": 8.63, "onset_above_band_gap_eV": 0.66, "onset_of_direct_absorption_at_10_per_μm_eV": 8.86, "direct_absorption_at_589_nm_per_μm": 0, "efficiency_of_an_ideal_solar_cell_0.5_μm_thick_by_direct_absorption_percent": 0.0}, "measured": ["Measured on SrSO4 (phase not stated): refractive index 1.622 (orthorhombic).", "Measured on SrSO4 (celestine): refractive index 1.624 (at 589 nm, orthorhombic).", "Measured on SrSO4 (celestine, Pnma): refractive index 1.622.", "Measured on SrSO4 (celestite, Pnma): refractive index 1.62 (at 589 nm).", "Measured on SrSO4 (celestite, Pnma): refractive index 1.63 (at 589 nm).", "Measured on SrSO4 (celestine, Pnma): size of the birefringence 0.009 (at 589 nm, gamma minus alpha).", "Measured on SrSO4 (celestite, Pnma): size of the birefringence 0.009 (single crystal, at 589 nm)."], "ground_state": {"method": "r²SCAN", "program": "dft", "energy_above_hull_meV_per_atom": 37, "magnetic_order": "none"}, "notes_on_the_results": {"notes": ["Every transition is moved up by 1.16 eV, which makes the least direct gap 8.16 eV, as in HSE06. The band gap in HSE06 is 7.97 eV, and without phonons nothing is absorbed between the two.", "The transition across r²SCAN's least direct gap, at a point near k = (0.06, 0, 0), is weak: its Kane energy 2|p|²/m is 0.06 eV, as a mean over polarisations (0.09 across c and 0.00 along c). The first transition at that point whose mean Kane energy is 1 eV or more lies 0.81 eV higher.", "Direct absorption that is under 1 per μm, but can still matter in a thick piece, begins at the least direct gap of 8.16 eV.", "Some polarisation reaches 1 per μm at 8.59 eV, and at 8.67 eV all of them do, a spread of 0.08 eV. By axis, it is first reached at 8.67 eV across c and 8.59 eV along c.", "Up to 15 eV, the mean ε₂, smoothed by 0.1 eV, has a peak of 4.3 at 11.8 eV.", "The remaining notes are on the crystal's structure and ground state.", "The crystal lies 37 meV per atom above another structure of this formula, one built by analogy with a form of SrSeO₄, in space group P2_1/c.", "Another structure of this formula, a measured one (COD 9004483) in space group Pnma, lies 34 meV per atom below the crystal."]}, "run_times": {"this_property": ["HSE06 single point with band energies (12 atoms, 32 k-points, bands at 5 k-points): 19 s on 16 vCPUs (Intel Xeon).", "r²SCAN single point with independent-particle optics (12 atoms, 128 k-points, 89 bands, k·p interpolation between the k-points): 42 s on 4 vCPUs (Intel Xeon).", "r²SCAN single point with independent-particle optics (12 atoms, 128 k-points, 1 k-point for the optics, 37 empty bands): 15 s on 4 vCPUs (Intel Xeon).", "Together these used 8.9 vCPU-minutes."]}}